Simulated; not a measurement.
{"material": "amorphous Sc₂O₃ on GaN", "family": "amorphous insulators on GaN and silicon carbide", "design": {"channel": "GaN", "host": "Sc", "guest": null, "share": 0.3, "nitrogen": 0}, "what": "band alignment of amorphous Sc₂O₃ on GaN(0001)", "method": "The line-up is the mean of 9 stacks in r²SCAN, and the insulator's edges are the median of 5 vibrating cells in dielectric-dependent PBE0. All were quenched with the learned potential PET-MAD. The channel's edges are HSE06's, with spin–orbit coupling. The code is our DFT code, but for the channel's lattice and spin–orbit shift and the permittivity, which are VASP's. The interfaces are abrupt, with no interlayer. A stack has a gap if r²SCAN gives it over 0.3 eV at its one k-point. The others are averaged in, and the barriers are unsound if they are the majority. VASP is version 6.6.1, in our patched build r9 for the channel, and our patched build r10 for the permittivity. Stacks and cells of the glass are tested by their structures, with limits of our own, and those that fail are left out of the means. A stack fails if no chain of bonds leads through its insulator, if it holds a molecule of N₂, or if it partly crystallised. A cell of the glass fails for either of the last two reasons, and also counts as partly crystallised if neighbouring cations' bond-order vectors q₆ overlap by over 0.5 on average. One with a bond between two anions is also run in r²SCAN on 2×2×2 k-points, and fails unless it has a gap of at least 0.5 eV there. Any that fail several tests are counted under only one. The method's own check against measurements was made without these tests. In 1 of the 5 cells of the glass that count, the conduction edge passes over a different number of empty levels in the snapshot than at rest, so its shift with the vibrations is partly a change of level. PET-MAD gives forces in two ways, as the gradient of its energy and by a quicker direct prediction, which needn't agree with it. The glass alone was quenched with the gradient. The stacks, and the glasses in the method's own check against measurements, were quenched with the direct forces. On average, the middles of the stacks' films are 86% as dense as the glass. The optical permittivity is from r²SCAN in VASP.", "check_against_measurements": {"summary": "Barriers for holes were compared with 18 photoemission values from three groups, mostly of simple oxides on GaN. A change of insulator within one group's values was 0.63 eV off, against 1.03 eV for predicting no change, but among the metal oxides alone it was hardly better than predicting no change. Barriers for electrons failed the same check (1.6 eV off, no better than no change), and oxynitrides, the interface's own dipole and the other properties are unchecked.", "properties": {"barrier for holes": {"bar": "missed, with an error in a change of 0.63 eV, where 0.5 was allowed and predicting no change gives 1.03", "least_change_taken_as_resolved": "0.65 eV"}}, "failed": {"barrier for electrons": "an error in a change of 1.63 eV, against a bar of 0.50 and 1.60 for predicting no change"}}, "known_limit": "Against 12 measured cases on GaN and SiC, ten of this method's conduction edges were within about 0.8 eV, as often high as low. MgO's was about 3 eV too low, and that of an oxide of Al and Ti 1.5 eV too high. So a change in the barrier for electrons between insulators was no better than predicting none.", "caveats": ["By our own rule, a cell is partly crystallised if its cations' strongest Bragg peak is over half a perfect crystal's. Glassy ones have 0.15 to 0.4 of it, and some lie between.", "The hybrid's gaps of these glasses can miss those of real films by about 2 eV either way. Silica's is 9.9 eV against a measured 8.9 (Afanas'ev and Stesmans, 2000), and MgO's barriers on GaN are 2.3 eV for holes and 0.1 for electrons, against a measured 1.2 and 2.8 (Supardan and colleagues, 2019)."], "percent_of_stacks_with_a_gap": 100.0, "channel_gap_ev": 3.154, "values": {"electron_barrier_ev": 1.65, "hole_barrier_ev": 0.997, "insulator_gap_ev": 5.801, "density_g_cm3": 3.718, "optical_permittivity": 4.258}, "standard_errors_of_sampling": {"electron_barrier_ev": 0.152, "hole_barrier_ev": 0.127, "insulator_gap_ev": 0.154, "density_g_cm3": 0.042, "optical_permittivity": 0.049}, "tests_of_the_structures": {"stacks": {"calculated": 10, "passed": 9, "partly_crystallised": 1}, "cells_of_the_glass": {"calculated": 6, "passed": 5, "partly_crystallised": 1}}, "definitions": "The barrier for holes is the channel's valence edge less the insulator's, and that for electrons is the insulator's conduction edge less the channel's. By our own rule, the glass's valence edge passes over one filled level for every 20 anions, which in oxides usually puts it 0.2 to 0.7 eV under the highest, and with nitrogen can put it further. Its conduction edge passes over up to as many empty levels that are spread over fewer than ten atoms.", "run_times": ["r²SCAN and HSE06 on the channel's crystal in our DFT code (4 atoms): 11 s on 16 vCPUs (Intel Xeon).", "melt and quench of the insulator on the channel with PET-MAD, 10 runs (287 atoms): 556 to 1,922 s each on 16 vCPUs (AMD EPYC, Intel Xeon).", "r²SCAN relaxation of the stack in our DFT code, 10 runs (377 atoms): 369 to 1,506 s each on 16 vCPUs (AMD EPYC, Intel Xeon).", "melt, quench and vibrations of the glass with PET-MAD, on its energy's gradient, 6 runs (105 atoms): 5,042 to 5,521 s each on 4 vCPUs (AMD EPYC).", "r²SCAN relaxation of the glass in our DFT code, 6 runs (105 atoms): 100 to 505 s each on 16 vCPUs (AMD EPYC, Intel Xeon).", "levels of the glass in our DFT code, once with HSE06 and twice with dielectric-dependent PBE0, 6 runs (105 atoms): 187 to 273 s each on 16 vCPUs (AMD EPYC)."]}